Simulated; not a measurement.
{"subject": "BAs with Cd on 3.12% of the B sites (1.1×10²¹ cm⁻³)", "series": ["Dopants on 3.12% of the B sites of BAs (1.1×10²¹ cm⁻³)", "Cd on B in BAs"], "host": {"name": "BAs", "space_group": "F-43m", "conventional_vectors_ang": {"a": [4.784, 0.0, 0.0], "b": [0.0, 4.784, 0.0], "c": [0.0, 0.0, 4.784]}, "about": "Its lattice was relaxed beforehand in our DFT code, with r²SCAN.", "conduction_edge_at": "0.80 of the way from Γ to X", "valence_edge_at": "Γ"}, "cell": {"about": "One neutral dopant in a periodic cell with the undoped lattice, so the dopants form an ordered array, all of them substitutional, with no pairs, clusters or compensating defects. It doesn't show whether so much can be dissolved, or how much of it would be active in a real sample. In particular, one neutral dopant can't form a negative DX centre by taking another's electron.", "formula": "B31As32Cd", "nearest_dopants_apart_ang": 9.6, "vectors_ang": [[9.569, 0.0, 0.0], [0.0, 9.569, 0.0], [0.0, 0.0, 9.569]]}, "structure": {"method": "r²SCAN in VASP 6.6.1 (our patched build), on a k-mesh of 3×3×3, through Γ, with our own optimiser. PBEsol first relaxed 6 starts with no symmetry in a cell of 64 atoms: the dopant on its site, with its neighbours moved out or in, with a bond broken in either of two ways, and shaken. r²SCAN then relaxed the lowest few there, each with the symmetry that it nearly had, and the best once more with no symmetry and a bond stretched. A form with less symmetry is taken only if it's lower by about 0.03 eV. In r²SCAN, a dopant whose valence differs from the replaced atom's began with a moment, and unless one is given lost it, or was lower without it. A hybrid's own relaxation, which wasn't run, might trap a carrier that this leaves free.", "site": "B site, beside 4 As", "point_group": "-43m", "keeps_the_site's_symmetry": true, "dopant's_move_ang": 0.0, "bonds_ang": ["As 2.385", "As 2.385", "As 2.385", "As 2.385"], "the_replaced_atom's_bonds_ang": ["As 2.072", "As 2.072", "As 2.072", "As 2.072"], "atoms_near_the_dopant_ang": ["Cd 0.000 0.000 0.000", "As -1.377 1.377 -1.377", "As -1.377 -1.377 1.377", "As 1.377 1.377 1.377", "As 1.377 -1.377 -1.377", "B 0.011 2.440 2.440", "B -0.011 2.440 -2.439", "B -0.011 -2.439 2.440", "B 0.011 -2.439 -2.439", "B 2.440 0.011 2.440", "B 2.440 -0.011 -2.439", "B 2.440 2.440 0.011", "B 2.440 -2.439 -0.011", "B -2.439 -0.011 2.440", "B -2.439 0.011 -2.439", "B -2.439 2.440 -0.011", "B -2.439 -2.439 0.011", "As -1.193 1.193 3.587", "As -1.193 3.587 1.193", "As -1.193 -3.587 -1.193", "As -1.193 -1.193 -3.587", "As 1.193 1.193 -3.587", "As 1.193 3.587 -1.193", "As 1.193 -3.587 1.193", "As 1.193 -1.193 3.587", "As 3.587 1.193 -1.193", "As 3.587 -1.193 1.193", "As -3.587 1.193 1.193", "As -3.587 -1.193 -1.193"]}, "lattice_strain": {"method": "r²SCAN in VASP 6.6.1 (our patched build): the doped cell's stress, less the undoped cell's and corrected for the plane waves' cutoff and the forces left on its atoms, over the host's stiffness. This is the strain that would free the cell, to first order, averaged over the dopant's orientations. It includes the free carriers' own effect. The bands below are at the undoped lattice, and the gap's further change is the undoped host's under this strain, in r²SCAN.", "known_error": "Against measured lattices, for 17 dopants in Si, Ge, diamond, GaAs, GaSb and two oxides, the median error in the strain over the dopants' density was 0.25 Å³, or 9%, with every sign right, which passed our check. In those oxides, Nb's in SrTiO₃ was 1% too large, and Sn's in In₂O₃ 37% too small. It has no layered host.", "mean_linear_strain_percent": 0.852, "linear_strain_over_the_dopants'_density_ang3": 7.47, "gap's_further_change_eV": 0.027}, "bands": {"method": "Each method is a self-consistent run in VASP 6.6.1 (our patched build) on the structure above, with a Gaussian smearing of 0.08 eV and no spin–orbit coupling. Our own script unfolds its orbitals by projecting them on the host's Bloch states. A doped cell's band edge is where most of the weight of the host's edge state has gone, so the dopant's own states may lie in the gap beyond it. Where the dopant splits degenerate states, an edge or valley is the mean of those that fold onto one k-point of the cell. Changes are from the same cell with no dopant, and an edge's own shift is against the mean potential at the cores of the host's atoms beyond the dopant's neighbours. A share on an atom is that of the weight within all the atoms' spheres. Carriers count as free where over half of their orbital (or 35%, if that gives a whole number of them) lies on the host's few states nearest the edge, or nearly all on its nearest dozen, and the edge itself holds some. Two filled orbitals that share one such state evenly count as one. The plane waves reach 330 eV, with the PAW files As_GW, B_GW and Cd_GW. The undoped host's Fermi surface for that many carriers comes from fine k-meshes of its primitive cell, in the same method, at 0 K, and gives the rigid bands' values. The unfolded band's shift and slope at 4 pairs of k-points then give the values with the dopant, and those with the same carriers in a uniform background in its place. Those points lie away from the array's Bragg planes, on HSE06's surface for the nearest of 0.5, 1, 2 or 3 carriers in the cell. An ordered array also slows an orbital just by mixing in the host's states that it folds nearby, as a random alloy wouldn't. So the slope is divided by that which the same mixture of up to 14 of the nearest would have in the rigid bands. The Fermi level and the edges keep the array's repulsion between those states, except among nearly level ones, whose mean is taken. The optical mass is ne²/ε₀ωp², with ωp unscreened, so a measured plasma edge lies lower by about √ε∞. It has no enhancement by phonons. None of these functionals has the carriers' dynamical screening, which narrows a real doped crystal's gap, and only the hybrid has part of their exchange. Levels are from the doped cell's valence edge, and their ranges are over the k-points that were run. The dopant's own are the states with over a quarter of their weight on it, within the energies that were looked at. For these levels, an edge that isn't well defined is taken as the undoped cell's, aligned by the potential at the cores, or, in a cell with no free carriers or partly filled band, as its lowest empty level, if that is higher.", "known_error": "The masses missed our check against measured plasma energies: for 10 pairs of host and dopant, HSE06's median error was 32%, and the meta-GGAs' 19 to 34%. In HSE06, Mo in In₂O₃ got no mass, and counts as a miss. P in Ge was within 1%, Sn in In₂O₃ about 10% too light, C in GaAs 45% too heavy, and Nb in SrTiO₃ 65% too light. Two labs' masses for Al in ZnO themselves differ by a factor of 1.8. The rise of the absorption edge, or of the Fermi level over the valence edge, missed our check: for 10 donors in oxides and GaN, HSE06's was always above the measured one, by a median of 0.24 eV, or 82%, and the meta-GGAs' by 0.23 to 0.29 eV. It had the right order in 39 of the 41 pairs of one lab's samples that differ by over 0.05 eV. The gap's narrowing by carriers missed our check: for Si in β-Ga₂O₃ and Zn in GaAs, HSE06 gave only about 12% of that inferred from measurements, and the meta-GGAs about 5%. Which of a dopant's carriers are bound, and its own levels, weren't checked against measurements, and one dopant in a cell can't be a mixture of charge states. Mo on 6.25% of In₂O₃'s In sites has no free electrons here in HSE06, though measured Mo-doped films have 2 to 5×10²⁰ cm⁻³. In our tests on F in ZnO and Al in Si, a cutoff of 620 eV with finer grids moved the meta-GGAs' change of gap, Fermi level and mass by at most 1%. For Al in 54 atoms of Si, a finer k-mesh moved HSE06's by 3%, 1% and under 1%. The array's shape matters. For 147 dopants in two shapes of cell, scaled to one concentration, r²SCAN's change of gap differed by a median of 0.012 eV (28% of it), and for one in ten by over 0.04 eV, or more than its own size. Between two shapes of cell, for 120 donors and acceptors in r²SCAN, the dopant's effect on the Fermi level differed by a median of 0.006 eV (2% of its depth), and for one in ten by over 0.04 eV (9%). Its effect on the mass differed by under 4% of the mass for nine in ten.", "HSE06, a screened hybrid": {"k_mesh": "2×2×2, shifted off Γ", "spin": "It was run without spin.", "outcome": "The dopant mixes so strongly with the host's valence band that its holes are neither clearly free nor clearly bound, so they are given no number, Fermi level or mass.", "undoped_gap_eV": 1.82, "conduction_edge": {"shift_eV": 0.059, "weight_kept_percent": 94, "on_the_dopant_percent": 1.9}, "valence_edge": {"note": "It isn't well defined, since the dopant spreads its weight over levels that lie well apart.", "split_between": [{"shift_eV": -0.844, "weight_percent": 26}, {"shift_eV": 0.397, "weight_percent": 70}]}, "valence_band_at_the_level_that_one_hole_for_each_dopant_would_reach": {"slope_over_the_undoped_band's": 0.9, "at_each_pair_of_k_points": [0.9, 0.92, 0.9, 0.9], "with_only_the_seven_nearest_put_down_to_the_array": 0.77, "with_the_array's_own_slowing": 0.71, "weight_kept_percent": 54, "on_the_dopant_percent": 10.0, "mostly_in_its_shell": "p", "on_the_replaced_atom_when_undoped_percent": 1.4}, "impurity_bands_in_the_gap": [{"range_at_its_few_k_points_eV": [-0.22, 0.4], "on_the_dopant_percent": 12, "on_its_neighbours_percent": 26}], "energies_looked_at_eV": [-1.6, 5.0], "notes": ["Its k-mesh is too coarse to give a wide band's mean level or filling, and may part one such band into several entries."]}, "r²SCAN, a meta-GGA": {"k_mesh": "6×6×6, shifted off Γ", "spin": "It was started with a moment, and lost it.", "outcome": "Each dopant gives 1 free hole to the host's valence band, or 1.1×10²¹ cm⁻³.", "undoped_gap_eV": 1.364, "gap_change_eV": -0.298, "conduction_edge": {"shift_eV": 0.066, "weight_kept_percent": 94, "on_the_dopant_percent": 1.9}, "valence_edge": {"shift_eV": 0.364, "weight_kept_percent": 70, "on_the_dopant_percent": 8.3, "split_between": [{"shift_eV": -0.825, "weight_percent": 26}, {"shift_eV": 0.364, "weight_percent": 70}]}, "free_holes": {"with_the_dopant": {"fermi_level_below_the_valence_edge_eV": 0.318, "fermi_level_below_the_conduction_edge_eV": 1.384, "optical_mass_in_electron_masses": 0.384, "unscreened_plasma_energy_eV": 2.02}, "undoped_in_a_uniform_background": {"gap_change_eV": 0.019, "fermi_level_below_the_valence_edge_eV": 0.39, "optical_mass_in_electron_masses": 0.343, "unscreened_plasma_energy_eV": 2.14}, "undoped_with_rigid_bands": {"fermi_level_below_the_valence_edge_eV": 0.391, "optical_mass_in_electron_masses": 0.343, "unscreened_plasma_energy_eV": 2.14, "states_at_the_fermi_level_per_eV_cm3": 4.7e+21}, "rigid_bands'_change_with_spin_orbit_coupling": {"fermi_level's_depth_eV": 0.064, "optical_mass_percent": 10}}, "band_at_the_fermi_surface": {"slope_over_the_undoped_band's": 0.89, "at_each_pair_of_k_points": [0.89, 0.9, 0.89, 0.89], "with_only_the_seven_nearest_put_down_to_the_array": 0.76, "with_the_array's_own_slowing": 0.7, "weight_kept_percent": 54, "on_the_dopant_percent": 11.0, "mostly_in_its_shell": "p", "on_the_replaced_atom_when_undoped_percent": 1.4}, "notes": ["The mass with the dopant is rough, and may change much with the cell, since the band keeps only 54% of its weight at the sampled k-points."]}, "TASK, a meta-GGA made for band gaps": {"k_mesh": "6×6×6, shifted off Γ", "spin": "It was started with a moment, and lost it.", "outcome": "Each dopant gives 1 free hole to the host's valence band, or 1.1×10²¹ cm⁻³.", "undoped_gap_eV": 1.574, "gap_change_eV": -0.297, "conduction_edge": {"shift_eV": 0.07, "weight_kept_percent": 94, "on_the_dopant_percent": 1.7}, "valence_edge": {"shift_eV": 0.368, "weight_kept_percent": 73, "on_the_dopant_percent": 7.8, "split_between": [{"shift_eV": -0.95, "weight_percent": 23}, {"shift_eV": 0.368, "weight_percent": 73}]}, "free_holes": {"with_the_dopant": {"fermi_level_below_the_valence_edge_eV": 0.363, "fermi_level_below_the_conduction_edge_eV": 1.64, "optical_mass_in_electron_masses": 0.345, "unscreened_plasma_energy_eV": 2.14}, "undoped_in_a_uniform_background": {"gap_change_eV": 0.02, "fermi_level_below_the_valence_edge_eV": 0.44, "optical_mass_in_electron_masses": 0.308, "unscreened_plasma_energy_eV": 2.26}, "undoped_with_rigid_bands": {"fermi_level_below_the_valence_edge_eV": 0.44, "optical_mass_in_electron_masses": 0.307, "unscreened_plasma_energy_eV": 2.26, "states_at_the_fermi_level_per_eV_cm3": 4.2e+21}}, "band_at_the_fermi_surface": {"slope_over_the_undoped_band's": 0.89, "at_each_pair_of_k_points": [0.89, 0.9, 0.89, 0.89], "with_only_the_seven_nearest_put_down_to_the_array": 0.78, "with_the_array's_own_slowing": 0.73, "weight_kept_percent": 57, "on_the_dopant_percent": 10.0, "mostly_in_its_shell": "p", "on_the_replaced_atom_when_undoped_percent": 1.3}, "notes": ["The mass with the dopant is rough, and may change much with the cell, since the band keeps only 57% of its weight at the sampled k-points."]}, "LAK, a meta-GGA made for gaps and bonding": {"k_mesh": "6×6×6, shifted off Γ", "spin": "It was started with a moment, and lost it.", "outcome": "The dopant mixes so strongly with the host's valence band that its holes are neither clearly free nor clearly bound, so they are given no number, Fermi level or mass.", "undoped_gap_eV": 1.714, "conduction_edge": {"shift_eV": 0.063, "weight_kept_percent": 94, "on_the_dopant_percent": 1.8}, "valence_edge": {"note": "It isn't well defined, since the dopant spreads its weight over levels that lie well apart.", "split_between": [{"shift_eV": -0.779, "weight_percent": 30}, {"shift_eV": 0.419, "weight_percent": 66}]}, "valence_band_at_the_level_that_one_hole_for_each_dopant_would_reach": {"slope_over_the_undoped_band's": 0.88, "at_each_pair_of_k_points": [0.89, 0.87, 0.87], "with_only_the_seven_nearest_put_down_to_the_array": 0.73, "with_the_array's_own_slowing": 0.68, "weight_kept_percent": 51, "on_the_dopant_percent": 12.0, "mostly_in_its_shell": "p", "on_the_replaced_atom_when_undoped_percent": 1.4}, "impurity_bands_in_the_gap": [{"mean_eV": 0.11, "range_eV": [-0.11, 0.42], "filled_percent": 63, "on_the_dopant_percent": 13, "on_its_neighbours_percent": 27, "can_hold_electrons": 2}], "energies_looked_at_eV": [-1.5, 4.8]}}, "run_times": ["PBEsol relaxation of a doped cell in VASP, 6 runs (64 atoms): 128 to 333 s each on 8 vCPUs (AMD EPYC, Intel Xeon).", "r²SCAN relaxation of a doped cell in VASP, 2 runs (64 atoms): 139 to 402 s each on 16 vCPUs (Intel Xeon).", "r²SCAN relaxation of a doped cell in VASP (64 atoms): 885 s on 32 vCPUs (Intel Xeon).", "r²SCAN bands of the doped cell in VASP (64 atoms): 699 s on 16 vCPUs (Intel Xeon).", "r²SCAN stress of the doped cell in VASP (64 atoms): 564 s on 16 vCPUs (AMD EPYC).", "r²SCAN stress of the undoped cell in VASP (64 atoms): 538 s on 8 vCPUs (AMD EPYC).", "r²SCAN bands of the doped cell in VASP (64 atoms): 524 s on 32 vCPUs (Intel Xeon).", "r²SCAN bands of the undoped cell in VASP (64 atoms): 411 s on 16 vCPUs (AMD EPYC).", "r²SCAN bands of the undoped cell with carriers in a uniform background in VASP (64 atoms): 583 s on 16 vCPUs (Intel Xeon).", "TASK bands of the doped cell in VASP (64 atoms): 610 s on 32 vCPUs (AMD EPYC).", "TASK bands of the undoped cell in VASP (64 atoms): 309 s on 16 vCPUs (AMD EPYC).", "TASK bands of the undoped cell with carriers in a uniform background in VASP (64 atoms): 250 s on 16 vCPUs (AMD EPYC).", "LAK bands of the doped cell in VASP (64 atoms): 563 s on 32 vCPUs (AMD EPYC).", "LAK bands of the undoped cell in VASP (64 atoms): 286 s on 16 vCPUs (AMD EPYC).", "LAK bands of the undoped cell with carriers in a uniform background in VASP (64 atoms): 563 s on 16 vCPUs (AMD EPYC).", "HSE06 bands of the doped cell in VASP (64 atoms): 850 s on 32 vCPUs (AMD EPYC).", "HSE06 bands of the undoped cell in VASP (64 atoms): 658 s on 32 vCPUs (AMD EPYC).", "HSE06 bands of the undoped cell with carriers in a uniform background in VASP (64 atoms): 806 s on 32 vCPUs (AMD EPYC)."]}